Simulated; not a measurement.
{"formula": "Mg2SeS", "space_group": "R-3m", "property": "point defect", "of": {"defect": "Li on Mg's site"}, "method": {"name": "r²SCAN supercell at one k-point, searched from several starting structures in PBEsol, corrected for its size, and set against HSE06's band edges", "program": "VASP 6.6.1, with our DFT code for the band edges and the permittivity, and pydefect 0.10.1 for the correction", "known_error": "Twenty-four acceptors' levels were 0.26 eV from measured ones on average, and mostly too deep, and localised holes were up to 0.8 eV too deep; formation energies were 0.5 eV off for Schottky and Frenkel pairs, nearly all in halides, and a like calculation of neutral oxygen vacancies was 0.8 eV off."}, "notes": ["Charges from +1 to −1 were calculated, in a supercell of 48 atoms whose images lie 10.0 Å apart. There, at one mean-value k-point, away from Γ, VASP relaxed nine defect structures with PBEsol, and then, with r²SCAN, the best at each charge that the defect held. A relaxation stops, often at its first step in the second functional, once it is predicted to gain under 4 meV more in the first or 8 meV in the second, and that gain is counted. One that runs out of steps may have up to 50 meV left. The size correction (after Kumagai and Oba) uses a static permittivity of 15.9 to 16.1 by axis.", "Aligned by the mean electrostatic potential, HSE06's valence-band top lies 0.35 eV below r²SCAN's, and its conduction-band bottom 0.08 eV below r²SCAN's, whose gap is 2.62 eV with the supercell's settings. Unless it is said below, a deep level stays put while those edges move, so its depth changes by that edge's shift.", "The remaining notes are on the crystal's structure and ground state.", "The gap in r²SCAN is typically 20 to 30% too narrow, by our tests."], "caution": "Some of these results are doubtful; see the notes after them.", "structure": {"cell": {"a": 3.775, "c": 18.497}, "sites": [["Mg", "6c", 0, 0, 0.2469], ["Se", "3a", 0, 0, 0], ["S", "3b", 0, 0, 0.5]], "relaxed_in": "r²SCAN", "starting_structure": "a calculated one from the Alexandria database"}, "values": {"host_band_gap_eV": 2.89, "stable_charges": [0, -1], "further_charges_may_be_stable": true, "transition_levels": [{"charges": "0/-1", "above_valence_band_eV": 0.24, "below_conduction_band_eV": 2.66}], "formation_energy_with_fermi_level_at_valence_band_top_eV": {"0": 0.84, "-1": 1.07}, "formation_energy_with_fermi_level_in_mid_gap_eV": -0.38, "growth_for_these_energies": {"favours_the_defect": "most", "chemical_potentials_from_elements_at_0_K_eV": {"Li": -2.13, "Mg": -2.91}, "in_equilibrium_with": ["the phases into which the crystal would decompose, in its place", "solid MgSe from the Materials Project", "solid Li₂Se from the Materials Project", "solid MgSe₂ from the Materials Project"]}, "unpaired_electrons": {"0": 1, "-1": 0}}, "ground_state": {"method": "r²SCAN", "program": "our DFT code", "energy_above_hull_meV_per_atom": 19, "magnetic_order": "none"}, "notes_on_the_results": {"notes": ["At the level (0/−1) the hole is localised on a pair of Se that were 3.80 Å apart, though it is at the point of spreading. Its energy is taken from the orbital that it empties, in the distorted cell with that orbital filled, since r²SCAN would spread it out, and moves with the valence-band top from r²SCAN to HSE06. In our tests holes that spread this far over their neighbours came out 0.2 to 0.3 eV too deep in a cell of the usual size. So this acceptor may really be shallow. It isn't known whether the defect can turn positive, since no starting structure put a second hole into the first one's distortion.", "At a charge of −1, it has 3 S at 2.69 Å and 3 Se at 2.73 Å, where Mg had 3 S at 2.64 Å and 3 Se at 2.70 Å. At a charge of 0 the defect has the localised hole. It is shared by two Se, which close from 3.80 to 3.67 Å and hold 38% and 18% of its orbital.", "These energies put the crystal 19 meV per atom above its competing phases of other formulas, which is within the functional's error, so it is taken as level with them, which narrows the chemical potentials' range or fixes them.", "The following capture's numbers are only for information, and aren't settled, since the carrier is loosely trapped, and in GaN such a one's emission came out 0.8 eV too low. At a charge of 0 the defect can capture an electron from the conduction-band bottom, which frees 2.66 eV. The atoms then move, by 2.9 amu^½ Å in mass-weighted distance, and give 0.76 eV to phonons, so the emission peaks at 1.90 eV. Of that relaxation, 0.22 eV is the correction for the cell's size, mostly for the ions' polarisation beyond it. The motion and its forces are only those within the cell. By the forces that set off that motion, the phonons' mean energy is 33 meV, and so the Huang–Rhys factor is 23. That makes the band 0.37 eV wide at half its height in the cold, and 0.50 eV at 300 K. The two states' parabolas cross 1.2 eV up, which is the classical barrier to capture without light. Any error in HSE06's gap passes into these energies.", "With the Fermi level less than 1.82 eV below the conduction-band bottom its energy is below zero, so it would form until it had pushed the Fermi level back.", "Only the nearest neighbours are listed, so longer bonds may be left out. HSE06 often makes so wide a gap too narrow, by a few tenths of an eV or, in the widest, by over 2 eV, so levels may lie further from one edge or both than is given, and one just inside the true gap may be missed. The edges' error also passes into the formation energies of charged states, and of those with a shallow or localised carrier."]}, "run_times": {"this_property": ["Our DFT code, r²SCAN single point (4 atoms, 108 k-points): 4 s on 4 vCPUs (Intel Xeon).", "Our DFT code, HSE06 single point (4 atoms, 108 k-points): 10 s on 16 vCPUs (Intel Xeon).", "Our DFT code, r²SCAN single point with band energies (4 atoms, 256 k-points, bands at 4 k-points): 6 s on 4 vCPUs (Intel Xeon).", "Our DFT code, r²SCAN DFPT Γ-point phonons, permittivity and Born charges with their ground state (4 atoms, 108 k-points, further k-points of its own for the field's response): 18 s on 4 vCPUs (AMD EPYC).", "pydefect, finite-size charge corrections, 14 runs: 2 to 4 s each on 4 vCPUs (AMD EPYC), summing to 39 s.", "Its runs, timed or not, include those on the perfect crystal, and any on an element, but not those behind its hull of competing phases."]}}